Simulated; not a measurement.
{"formula": "SrLa4Mg5", "space_group": "P4/mmm", "property": "magnetic ground state among collinear orders", "method": {"name": "r²SCAN", "program": "dft", "known_error": "On metals with no moment on V to Ni or in an f shell in our tests, it told rightly whether a magnet has a net moment or is an antiferromagnet in 4 of 7, gave moments to 7 of 18 that have no magnetic order, and made weak magnets' moments several times too large. Its competing phases and elements may have used any of our builds. Put on one zero, their energies agreed within 0.13 meV per atom in nine of ten, but about one magnetic run in fifty ended in another state."}, "notes": ["The moments are spins alone, and a site's is that within a sphere whose radius is about 0.4 of its atom's shortest bond.", "A label such as La1 counts that element's sites, in the structure's order.", "The polarisation is averaged over about 0.1 eV."], "caution": "Some of these results are doubtful; see the notes after them.", "values": {"magnetic_order": "ferrimagnetic", "kind_of_order_is_decided_in_this_method": false, "net_moment_μB_per_formula_unit": 0.2, "magnetisation_T": 0.007, "site_moments_μB": {"La1": 0.1, "La2": -0.06}, "spin_polarisation_at_fermi_level_percent": 21, "list_of_orders": [{"order": "weak moments", "energy_meV_per_magnetic_atom": 0}, {"order": "no moments", "energy_meV_per_magnetic_atom": 1.1}]}, "structure": {"cell": {"a": 4.025, "c": 20.12}, "sites": [["Sr", "1a", 0, 0, 0], ["La", "2g", 0, 0, 0.2084], ["La", "2g", 0, 0, 0.4016], ["Mg", "1d", 0.5, 0.5, 0.5], ["Mg", "2h", 0.5, 0.5, 0.1116], ["Mg", "2h", 0.5, 0.5, 0.3047]], "relaxed_in": "r²SCAN", "starting_structure": "a calculated one from the Alexandria database"}, "ground_state": {"method": "r²SCAN", "program": "dft", "energy_above_hull_meV_per_atom": 13}, "notes_on_the_results": {"notes": ["By their coarse meshes of k-points, the list's energies can be several meV off.", "The magnetic order is undecided, since the lowest states are too close to rank with confidence. The values are for one of them. Spins are opposed in all of the La1–La2 pairs at 3.89 Å and in none of the La2–La2 pairs at 3.96 Å. DFT often gives a metal weak moments that the real one lacks, so this one's may not be real.", "No state is clearly lower than this one, of those found from eight collinear starts. The list's distances and energies, per La, are from rougher runs with fewer k-points, on the structure relaxed from parallel spins. With the full k-points, and relaxed only where that promised a gain, the best other state whose large spins aren't parallel, which has no moments, lies 1.2 meV per La higher. One rougher run, whose opposed spins are slight within the atomic spheres, ended 2.0 meV per La below parallel spins, and isn't counted among the other states."]}}